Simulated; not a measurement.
{"formula": "ZrSiSb", "space_group": "P4/nmm", "property": "orbital make-up of the electronic states", "method": {"name": "r²SCAN, with Löwdin's projections of the states", "program": "our DFT code", "known_error": "In our tests on 61 crystals, our DFT code and VASP agreed within 0.05 eV on a centre and 1 point on a share nine times in ten, but another choice of orbitals often changes a share by 10 to 60% of itself, and typically moves a centre by 0.1 eV, or by 0.3 for an early metal's d and 0.7 for a metal's p."}, "notes": ["Our DFT code projects the states on free atoms' orbitals, made orthogonal by Löwdin's method, and our own script averages over energy, so counts and shares are approximate.", "A shell's centre is the mean energy of the middle 80% of its filled states, over all its element's atoms, and its marks are the means around their 10% and 90% points. Its count includes its share of the bonds, so a formally empty shell has one too.", "Energies are from the Fermi level, and states are counted down to −17 eV. A shell may have gaps between its marks, so its centre is a mean and needn't be a level. Weight in a distant band can pull a mark far out, and the centre too.", "Densities of states are of both spins, and are converged to about 5%, except beside narrow peaks and in dips. Those at the Fermi level are averaged over about 0.1 eV, so beside a steep edge they take in its tail.", "The rest of the states lies in shells that aren't named, such as most elements' outer s, or in no orbital, as between the atoms. Most metals' empty p shells aren't projected on, so their neighbours' counts and shares take in part of that weight.", "These states are calculated without spin–orbit coupling, which would split Sb 5p."], "structure": {"origin_choice": 2, "cell": {"a": 3.749, "c": 8.699}, "sites": [["Zr", "2c", 0.25, 0.25, 0.2434], ["Si", "2a", 0.75, 0.25, 0], ["Sb", "2c", 0.25, 0.25, 0.6083]], "relaxed_in": "r²SCAN", "starting_structure": "a calculated one from the Alexandria database"}, "values": {"filled_shells": {"Zr 4d": {"electrons_per_atom": 3.3, "centre_eV": -2.05, "lower_mark_eV": -6.8, "upper_mark_eV": -0.5}, "Si 3p": {"electrons_per_atom": 2.8, "centre_eV": -2.97, "lower_mark_eV": null, "upper_mark_eV": -1.0}, "Sb 5s": {"electrons_per_atom": 1.6, "centre_eV": -9.27, "lower_mark_eV": -11.2, "upper_mark_eV": -5.6}, "Sb 5p": {"electrons_per_atom": 3.4, "centre_eV": -2.77, "lower_mark_eV": -6.0, "upper_mark_eV": -0.9}}, "states_at_the_fermi_level_per_eV_per_atom": 0.33, "mean_states_per_eV_per_atom_in_ranges_from_the_fermi_level": {"−1.5 to 0 eV": 0.76, "−0.3 to 0 eV": 0.38, "0 to 0.3 eV": 0.31, "0 to 1.5 eV": 0.29}, "shares_at_the_fermi_level_percent": {"Zr 4d": 58, "Sb 5p": 23, "Si 3p": 14, "Sb 5s": 1, "the rest": 5}, "states_at_the_fermi_level_per_eV_per_atom_of_its_element": {"Zr 4d": 0.57, "Si 3p": 0.13, "Sb 5s": 0.011, "Sb 5p": 0.23}}, "ground_state": {"method": "r²SCAN", "program": "our DFT code", "energy_above_hull_meV_per_atom": 21, "magnetic_order": "none"}, "notes_on_the_results": {"notes": ["Part of Si 3p lies far down, among the s bands, which pull its lower mark down to −7.7 eV, so that isn't given as a value.", "Within 1.5 eV of the Fermi level the density of states, per eV and atom and averaged over about 0.1 eV, is highest (1.52) at −1.30 eV. It stays above half of that from −1.83 to −0.83 eV, which reaches beyond those 1.5 eV. Within 1.5 eV of the Fermi level it is lowest (0.22) at +0.70 eV."]}, "run_times": {"this_property": ["Our DFT code, r²SCAN single point with density of states (6 atoms, 400 k-points, 2,592-point k-mesh for the density of states): 27 s on 4 vCPUs (AMD EPYC)."]}}